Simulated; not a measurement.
{"formula": "ScZr5Ga3", "space_group": "P6_3/mcm", "property": "plasma frequency and Fermi velocity", "method": {"name": "r²SCAN", "program": "The DFT code and BoltzTraP2 26.3.1", "known_error": "In our tests on 28 metals, its plasma frequencies missed the measured ones by 13% in the median and were mostly too high, most of all in the magnets Fe and FeSn, at 1.7 and 2.6 times the measured."}, "notes": ["BoltzTraP2 interpolated the bands from 360 irreducible k-points. The sums over the Fermi surface are at 300 K, without spin–orbit coupling. The plasma frequency is Drude's, unscreened. All electrons are taken to have one mean free path λ, which isn't calculated. Correlations that make electrons heavier are left out.", "These are the figures of the magnetic order that is given, and can change much with that order.", "The remaining notes are on the crystal's structure and ground state.", "r²SCAN can give a metal moments that are too large, or that the real one lacks, and can choose the wrong order."], "values": {"plasma_frequency_eV": 3.41, "rms_fermi_velocity_1e5_m_per_s": 3.42, "resistivity_times_mean_free_path_1e-16_ohm_m2": 15.6, "lowest_plasma_frequency_eV": 2.36, "highest_plasma_frequency_eV": 4.87, "resistivity_times_mean_free_path_along_best_axis_1e-16_ohm_m2": 7.84, "resistivity_times_mean_free_path_along_worst_axis_1e-16_ohm_m2": 30.9, "spin_polarisation_of_current_percent": -6}, "structure": {"cell": {"a": 8.417, "c": 5.869}, "sites": [["Sc", "2b", 0, 0, 0], ["Zr", "4d", "1/3", "2/3", 0], ["Zr", "6g", 0.3337, 0, 0.25], ["Ga", "6g", 0.6656, 0, 0.25]], "relaxed_in": "r²SCAN", "starting_structure": "a calculated one from the Alexandria database"}, "ground_state": {"method": "r²SCAN", "program": "dft", "energy_above_hull_meV_per_atom": 43, "magnetic_order": "ferromagnetic"}, "notes_on_the_results": {"notes": ["The plasma frequency is 2.36 eV in the ab plane and 4.87 along c, with a root mean square of 3.41.", "The resistivity times λ is 30.9 × 10⁻¹⁶ Ω m² in the ab plane and 7.84 along c, with a harmonic mean of 15.6.", "The mean plasma frequency is 2.33 eV for the majority spin and 2.49 eV for the minority spin, which add in squares. In these sums the two spins have 0.44 and 0.32 states per eV and atom, with root-mean-square velocities of 3.07 and 3.85 × 10⁵ m/s. With one relaxation time, the current's spin polarisation is 6%, in favour of the minority spin."]}, "run_times": {"this_property": ["r²SCAN single point with band energies, 7 runs (18 atoms, 432 k-points, spin-polarised): from 26 s (bands at 35 k-points) to 2.8 min (bands at 360 k-points) on 16 vCPUs, summing to 9.9 min.", "BoltzTraP2, band interpolation and Boltzmann transport, 4 runs (18 atoms, 24 bands): from 4 s (35 irreducible k-points) to 6 s (360 irreducible k-points) on 4 vCPUs (AMD EPYC), summing to 21 s.", "Together these used 2.7 vCPU-hours."]}}